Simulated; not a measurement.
{"formula": "Lu2(CN2)3", "space_group": "R32", "property": "Bader charges", "method": {"name": "r²SCAN, with Bader's analysis of the density", "program": "our DFT code", "known_error": "In our tests on over 100 crystals, our DFT code's and VASP's mean charges of an element differed by 0.01 e in the median, and by about 0.3 e at most, in perchlorates, where our DFT code's match a calculation with all the electrons."}, "notes": ["A Bader charge is not an oxidation state: in a salt it's usually smaller, and in an alloy it also counts how the atoms share the space.", "Our own script averages the atoms' charges, and gives any maximum of the density on a bond between two like atoms of a non-metal or metalloid to those atoms.", "The remaining notes are on the crystal's structure and ground state.", "A real form can lie above another if it is made at high pressure or temperature. DFT can also misrank two forms, as r²SCAN puts rutile above anatase, and hcp Co above bcc.", "The gap in r²SCAN is typically 20 to 30% too narrow, by our tests."], "structure": {"cell": {"a": 6.223, "c": 14.921}, "sites": [["Lu", "6c", 0, 0, 0.173], ["C", "9d", 0.2865, 0, 0], ["N", "18f", 0.0059, 0.4287, 0.5915]], "relaxed_in": "r²SCAN", "starting_structure": "a calculated one from the Materials Project"}, "values": {"mean_charges_e": {"Lu": 2.19, "C": 1.84, "N": -1.65}, "mean_basin_volumes_Å3": {"Lu": 13.4, "C": 6.6, "N": 18.4}}, "ground_state": {"method": "r²SCAN", "program": "our DFT code", "energy_above_hull_meV_per_atom": 47, "magnetic_order": "none"}, "notes_on_the_results": {"notes": ["The basins leave out 6% of the cell, where the density is under 0.001 electrons per bohr³.", "The remaining notes are on the crystal's structure and ground state.", "The crystal lies 47 meV per atom above another structure of this formula, a measured one (COD 4306067) in space group R-3c."]}, "run_times": {"this_property": ["Our DFT code, r²SCAN single point with Bader charges (11 atoms, 6×6×6 k-mesh): 19 s on 4 vCPUs (AMD EPYC)."]}}